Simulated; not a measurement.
{"formula": "YNbFe2", "space_group": "P4/mmm", "property": "magnetocrystalline anisotropy and orbital moments", "method": {"name": "r²SCAN with spin–orbit coupling, in the projected form, by second variation, summed by tetrahedra, without the spins' canting", "program": "dft", "known_error": "On 20 ferromagnetic metals in our tests, given their measured structures and orders, it had the measured easy direction for 16 and the anisotropy constant within a factor of two for 10, but another order can reverse its sign. r²SCAN has no unique form for spins that can tilt. On 60 random magnets with small cells, in the DFT code but with smearing, older PAW data and coarser k-meshes, the spin–orbit part in its multicollinear form, which we trust less, differed from the projected form's by a median of 21%, and had the other sign for 6."}, "notes": ["The anisotropy is for 0 K, and includes the dipolar energy. We haven't tested the orbital moments against measurements.", "The remaining notes are on the crystal's structure and ground state.", "r²SCAN puts the magnetic metals Cr, Fe and Co too low in energy beside many of their compounds, so one that has been made can seem unstable, most of all where that element is among its competing phases.", "r²SCAN can give a metal moments that are too large, or that the real one lacks, and can choose the wrong order."], "caution": "The crystal's structure or ground state is in some doubt; see the notes after the results.", "values": {"anisotropy_constant_MJ_per_m3": 1.07, "anisotropy_energy_meV_per_magnetic_atom": 0.24, "easy_axis": "c", "hard_axis": "a", "direction_is_clear_of_the_k_point_error": true, "orbital_moments_μB": {"spins along c": {"Y": -0.004, "Nb": -0.009, "Fe": 0.05}, "spins along b": {"Y": -0.002, "Nb": -0.013, "Fe": 0.057}}}, "structure": {"cell": {"a": 3.293, "c": 6.621}, "sites": [["Y", "1a", 0, 0, 0], ["Nb", "1b", 0, 0, 0.5], ["Fe", "2h", 0.5, 0.5, 0.308]], "relaxed_in": "r²SCAN", "starting_structure": "a calculated one from the Alexandria database"}, "ground_state": {"method": "r²SCAN", "program": "dft", "energy_above_hull_meV_per_atom": 199, "magnetic_order": "antiferromagnetic", "kind_of_order_is_decided_in_this_method": false}, "notes_on_the_results": {"notes": ["In the calculated order, spins are parallel out to 2.54 Å, and opposed in 1/4 of the Fe–Fe pairs at 3.29 Å and in none at 4.08 Å. The real crystal's pattern can be another.", "Spin–orbit coupling is added to the collinear state by second variation. In r²SCAN the spin moments within atomic spheres are Y ±0.24 and 0.00; Nb ±0.48 and 0.00; Fe ±2.58 μB. The magnetic atoms are taken to be those of Fe.", "The easiest direction is c. Spins along b cost 0.240 meV per magnetic atom more, and along a, the hardest, 0.367. The barrier between the first two is K = 1.07 MJ/m³, to within about 0.03 from the k-points and how they are summed. The order has less symmetry than the crystal, and this is for the domain whose spins are reversed by the shortest step along b and kept by that along a.", "In meV per magnetic atom, the energy along b less that along c is made of +0.183 from spin–orbit coupling in second variation with smearing, −0.001 from removing the smearing and +0.059 from the dipolar fields between the atoms (without a sample's shape). Half the change in each element's spin–orbit energy is Y +0.048, Nb +0.015, Fe +0.114. That splits what two elements cause together equally between them, and would add up to the first part if second order were exact.", "Orbital moments are means over a site's atoms, projected on orthogonalised (Löwdin) atomic orbitals, in second variation, and positive where parallel to the atom's spin.", "The dipolar part is summed over the spin density of the run without spin–orbit coupling. It leaves out each atom's field on itself, taking an atom to be all the points that lie nearest to it. With touching spheres as the atoms, it would be +0.058 meV per magnetic atom, in place of +0.059.", "In its projected form, r²SCAN sees the spin density only along the direction that is being tested, so a tilt of the spins away from that direction has no exchange field. Symmetry lets the spins cant when they lie along some of these directions. The projected form leaves out the energy of that canting, which can exceed the whole anisotropy, and reverse its sign.", "The finest k-mesh has 1,152 points. The directions' energies are summed on it by tetrahedra, which have no smearing but converge more slowly with the k-mesh. The density, the spin and orbital moments and the elements' shares have a Gaussian smearing of 0.1 eV. The PAW data and the cutoff, of 561 eV, are the defaults of the DFT code.", "The remaining notes are on the crystal's structure and ground state.", "The magnetic order is undecided, since the lowest states are too close to rank with confidence.", "In its magnetic order, a distortion strains the crystal by up to 0.4% and shifts atoms by up to 0.02 Å, which is averaged out in the structure that is given."]}, "run_times": {"this_property": ["r²SCAN single point (16 atoms, 144 k-points, spin-polarised): 72 s on 8 vCPUs (Intel Xeon).", "NumPy and SciPy, dipolar sum over the spin density: 13 s on 8 vCPUs (Intel Xeon).", "r²SCAN single point with force-theorem magnetic anisotropy, continued from the converged state (16 atoms, 144 k-points, 1,152-point k-mesh for the non-self-consistent bands, spin-polarised): 12 min on 8 vCPUs (Intel Xeon).", "Together these used 1.8 vCPU-hours."]}}